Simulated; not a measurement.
{"formula": "BaAg2Ga2", "space_group": "P4/nmm", "property": "electric field gradients and quadrupole couplings", "method": {"name": "r²SCAN", "program": "dft", "known_error": "In our tests on 74 crystals, 83 quadrupole couplings of various elements lay typically 10% from the measured ones, and within 25% four times in five, though small ones can be far off."}, "notes": ["The gradients are for atoms at rest. Vzz is the tensor's principal value of largest size. A coupling is the size of eQVzz/h, for the isotope's tabulated quadrupole moment Q (Stone, IAEA, INDC(NDS)-0833, 2021). A site's number counts its element's sites in the structure's order."], "caution": "Some of these results are doubtful; see the notes after them.", "structure": {"origin_choice": 2, "cell": {"a": 4.72, "c": 10.554}, "sites": [["Ba", "2c", 0.25, 0.25, 0.2524], ["Ag", "2a", 0.75, 0.25, 0], ["Ag", "2c", 0.25, 0.25, 0.6277], ["Ga", "2b", 0.75, 0.25, 0.5], ["Ga", "2c", 0.25, 0.25, 0.8839]], "relaxed_in": "r²SCAN", "starting_structure": "a calculated one from the Open Quantum Materials Database"}, "values": {"sites": {"Ba": {"Vzz_1e21_V_per_m2": 0.66, "asymmetry": 0.0, "isotope": "137Ba", "quadrupole_coupling_size_MHz": 3.75, "highest_NQR_line_MHz": 1.87}, "Ag1": {"Vzz_1e21_V_per_m2": 8.05, "asymmetry": 0.0}, "Ag2": {"Vzz_1e21_V_per_m2": null}, "Ga1": {"Vzz_1e21_V_per_m2": -3.47, "asymmetry": 0.0, "Vzz_axis": "along c", "isotope": "69Ga", "quadrupole_coupling_size_MHz": 14.3, "highest_NQR_line_MHz": 7.17}, "Ga2": {"Vzz_1e21_V_per_m2": -0.37, "asymmetry": 0.0, "Vzz_axis": "along c (towards a neighbouring Ag)", "isotope": "69Ga", "quadrupole_coupling_size_MHz": 1.55, "highest_NQR_line_MHz": 0.775}}}, "ground_state": {"method": "r²SCAN", "program": "dft", "energy_above_hull_meV_per_atom": 58, "magnetic_order": "none"}, "notes_on_the_results": {"notes": ["In 10²¹ V/m², Vzz comes out as −0.21 (asymmetry 0.00) at Ag2. That isn't given as a value, since it changes much with the k-points.", "At Ga2, a coarser mesh of k-points changes the gradient by 16%.", "By Löwdin's projections, Ga1's p orbital along the axis of Vzz holds 0.80 electrons, and the two across it 0.70 each on average; Ga2's p orbital along the axis of Vzz holds 0.83 electrons, and the two across it 0.80 each on average. These counts move charge from anions to cations, so they compare only between sites with like neighbours, and to about 0.03 electron. In our tests an imbalance of under 0.2 electron followed the gradient poorly.", "At Ba and Ag1, a coarser mesh of k-points may change the gradient by up to a quarter, or by 0.04 × 10²¹ V/m² where it is small.", "The remaining notes are on the crystal's structure and ground state.", "Another structure of this formula, one from OQMD in space group I4/mmm, lies 29 meV per atom below the crystal."]}, "run_times": {"this_property": ["r²SCAN single point with electric field gradients (10 atoms, 1,690 k-points): 13 s on 16 vCPUs (AMD EPYC).", "r²SCAN single point with electric field gradients (10 atoms, 768 k-points): 31 s on 4 vCPUs (AMD EPYC).", "r²SCAN single point (10 atoms, 384 k-points): 18 s on 4 vCPUs (AMD EPYC).", "Together these used 6.7 vCPU-minutes."]}}